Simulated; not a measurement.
{"formula": "La6RhIn3", "space_group": "Pnnm", "property": "electric field gradients and quadrupole couplings", "method": {"name": "r²SCAN", "program": "dft", "known_error": "In our tests on 74 crystals, 83 quadrupole couplings of various elements lay typically 10% from the measured ones, and within 25% four times in five, though small ones can be far off."}, "notes": ["The gradients are for atoms at rest. Vzz is the tensor's principal value of largest size. A coupling is the size of eQVzz/h, for the isotope's tabulated quadrupole moment Q (Stone, IAEA, INDC(NDS)-0833, 2021). A site's number counts its element's sites in the structure's order.", "Spin–orbit coupling is left out, which can move the gradients at and beside In. In our tests it moved some heavy elements' by next to nothing, and Bi's in Bi₂Se₃ by over half.", "At La1, La2, La3 and Rh, a coarser mesh of k-points may change the gradient by up to a quarter, or by 0.04 × 10²¹ V/m² where it is small."], "structure": {"cell": {"a": 9.486, "b": 11.67, "c": 5.682}, "sites": [["La", "4g", 0.0073, 0.2329, 0], ["La", "4g", 0.3113, 0.9456, 0], ["La", "4g", 0.3449, 0.5636, 0], ["Rh", "2a", 0, 0, 0], ["In", "2c", 0, 0.5, 0], ["In", "4g", 0.3442, 0.247, 0]], "relaxed_in": "r²SCAN", "starting_structure": "a calculated one from the Alexandria database"}, "values": {"sites": {"La1": {"Vzz_1e21_V_per_m2": -2.62, "asymmetry": 0.73, "isotope": "139La", "quadrupole_coupling_size_MHz": 13.1, "highest_NQR_line_MHz": 2.64}, "La2": {"Vzz_1e21_V_per_m2": -5.24, "asymmetry": 0.01, "isotope": "139La", "quadrupole_coupling_size_MHz": 26.1, "highest_NQR_line_MHz": 5.59}, "La3": {"Vzz_1e21_V_per_m2": -3.84, "asymmetry": 0.01, "isotope": "139La", "quadrupole_coupling_size_MHz": 19.1, "highest_NQR_line_MHz": 4.09}, "Rh": {"Vzz_1e21_V_per_m2": -16.4, "asymmetry": 0.69}, "In1": {"Vzz_1e21_V_per_m2": 11.9, "asymmetry": 0.18, "Vzz_axis": "along b (towards a neighbouring La)", "isotope": "115In", "quadrupole_coupling_size_MHz": 222, "highest_NQR_line_MHz": 36.9}, "In2": {"Vzz_1e21_V_per_m2": 5.87, "asymmetry": 0.68, "Vzz_axis": "at 73° to its shortest bond (to La)", "isotope": "115In", "quadrupole_coupling_size_MHz": 110, "highest_NQR_line_MHz": 17.6}}}, "ground_state": {"method": "r²SCAN", "program": "dft", "energy_above_hull_meV_per_atom": 72, "magnetic_order": "none"}, "notes_on_the_results": {"notes": ["By Löwdin's projections, In1's p orbital along the axis of Vzz holds 0.65 electrons, and the two across it 0.82 each on average; In2's p orbital along the axis of Vzz holds 0.73 electrons, and the two across it 0.81 each on average. These counts move charge from anions to cations, so they compare only between sites with like neighbours, and to about 0.03 electron. In our tests an imbalance of under 0.2 electron followed the gradient poorly.", "The remaining notes are on the crystal's structure and ground state.", "The crystal's relaxation began in space group P2_1/c with 20 atoms in the primitive cell, and ended within 0.03 Å of the higher symmetry of space group Pnnm."]}, "run_times": {"this_property": ["r²SCAN single point with electric field gradients, 2 runs (20 atoms): 37 s (144 k-points) and 67 s (320 k-points) on 16 vCPUs (Intel Xeon).", "r²SCAN single point (20 atoms, 144 k-points): 61 s on 16 vCPUs (Intel Xeon).", "Together these used 44 vCPU-minutes."]}}